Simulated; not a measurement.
{"formula": "NiInGaO4", "space_group": "Imma", "property": "relaxed structure and formation energy", "method": {"name": "r²SCAN+U (U = 2.4 eV on Ni)", "program": "dft", "known_error": "On oxides and halides with a U in our tests, it missed measured formation enthalpies by 0.03 eV per atom and volumes by 1% on average. Its competing phases and elements may have used any of our builds. Put on one zero, their energies agreed within 0.13 meV per atom in nine of ten, but about one magnetic run in fifty ended in another state."}, "notes": ["A learned potential took the relaxation's first steps, and DFT finished it. No distortion of lower symmetry was looked for, except any that an order of spins or orbitals brings, so the crystal may be unstable against one.", "The hull is built from a list of measured and predicted phases of these elements, in the same method. Most of those were relaxed by a learned potential and then loosely by DFT, which in a few left the potential's cell as it was.", "The energies of the metals with a U, and of O₂, F₂ and Cl₂, each have a shift that is fitted to measured formation enthalpies.", "A label such as O1 counts that element's sites, in the structure's order.", "Our list of phases has no other structure of this formula, so none was compared.", "Its gap is called direct or indirect in the zone of the magnetic cell, which is twice as large as the crystal's primitive cell and folds its bands.", "In our tests on oxides of divalent Mn or Ni, the gap in r²SCAN with a U was mostly too narrow, by up to 1.8 eV.", "r²SCAN+U can choose the wrong magnetic order, or give one to a crystal that really has none."], "values": {"formation_energy_eV_per_atom": -1.802, "energy_above_hull_meV_per_atom": 43, "band_gap_eV": 1.84, "gap_is_direct": true, "least_direct_gap_eV": 1.84, "density_g_per_cm3": 6.5, "volume_Å3_per_atom": 11.22, "magnetic_order": "antiferromagnetic", "kind_of_order_is_decided_in_this_method": true, "net_moment_μB_per_formula_unit": 0.0, "dimensions_of_bonding": 3, "is_polar": false, "nearest_neighbours_Å": {"Ga–O": 1.88, "Ni–O": 2.08, "In–O": 2.15}, "neighbours": {"Ni": "6 O (2 at 2.08 and 4 at 2.12 Å) [NiO₆ octahedron]", "In": "6 O at 2.15 Å [InO₆ octahedron]", "Ga": "4 O (2 at 1.88 and 2 at 1.89 Å) [GaO₄ tetrahedron, angles 106 to 114°]", "O1": "1 Ga at 1.89 Å, 2 Ni at 2.12 Å and 1 In at 2.15 Å", "O2": "1 Ga at 1.88 Å, 1 Ni at 2.08 Å and 2 In at 2.15 Å"}, "shortest_distances_of_other_pairs_Å": {"Ni–Ni": 3.0, "Ni–In": 3.02, "In–In": 3.08, "In–Ga": 3.52, "Ni–Ga": 3.54, "Ga–Ga": 3.65}, "lowest_mixture_of_other_formulas": [{"formula": "NiGa2O4", "space_group": "P4_122", "share_of_atoms": 0.5, "formation_energy_eV_per_atom": -1.951, "structure_is_from": "OQMD"}, {"formula": "In2O3", "space_group": "Ia-3", "share_of_atoms": 0.357, "formation_energy_eV_per_atom": -1.94, "structure_is_from": "the Materials Project"}, {"formula": "NiO", "space_group": "Fm-3m", "share_of_atoms": 0.143, "formation_energy_eV_per_atom": -1.234, "structure_is_from": "the Materials Project"}], "energy_above_that_mixture_meV_per_atom": 43}, "structure": {"cell": {"a": 5.998, "b": 6.157, "c": 8.508}, "sites": [["Ni", "4c", 0.25, 0.25, 0.25], ["In", "4a", 0, 0, 0], ["Ga", "4e", 0, 0.25, 0.6275], ["O", "8h", 0, 0.0074, 0.2524], ["O", "8i", 0.2499, 0.25, 0.4945]], "relaxed_in": "r²SCAN+U (U = 2.4 eV on Ni)", "before_relaxation": {"source": "a calculated one from the Alexandria database", "space_group": "Imma", "cell": {"a": 6.071, "b": 6.222, "c": 8.608}, "sites": [["Ni", "4c", 0.25, 0.25, 0.25], ["In", "4a", 0, 0, 0], ["Ga", "4e", 0, 0.25, 0.628], ["O", "8h", 0, 0.0085, 0.2523], ["O", "8i", 0.2495, 0.25, 0.494]]}}, "notes_on_the_results": {"notes": ["Through its 6 O, Ni shares edges with 2 Ni and 4 In, and corners with 6 Ga. Through its 6 O, In shares edges with 4 Ni and 2 In, and corners with 6 Ga. Through its 4 O, Ga shares corners with 6 Ni and 6 In.", "The formation energy is relative to Ni's fitted energy, tetragonal In, α-Ga and O₂'s fitted energy.", "Occupations of the d shells' natural orbitals, out of 1 for each spin, with U = 2.4 eV on Ni: Ni, majority 1.00 × 4, 0.99 and minority 1.00 × 2, 0.99, 0.14 × 2."]}, "run_times": {"relaxation_and_ground_state": ["The learned potential PET-OMat, first guess at the structure, which DFT may not use (14 atoms): 9 s on 4 vCPUs (Intel Xeon).", "r²SCAN+U single point, 7 runs: from 10 s (14 atoms, 4×4×4 k-mesh, light settings) to 24 s (28 atoms, 36 k-points, spin-polarised, light settings) on 4 vCPUs (AMD EPYC), summing to 1.9 min.", "r²SCAN+U single point, 7 runs (spin-polarised): from 6 s (28 atoms, 32 k-points, light settings) to 19 s (28 atoms, 144 k-points) on 16 vCPUs (AMD EPYC), summing to 74 s.", "r²SCAN+U relaxation (14 atoms, 4×4×4 k-mesh, spin-polarised, 5 steps): 14 s on 16 vCPUs (AMD EPYC).", "r²SCAN+U single point with band energies, 2 runs (28 atoms, 144 k-points, spin-polarised): 17 s (bands at 4 k-points) and 35 s (bands at 72 k-points) on 16 vCPUs (AMD EPYC).", "Together these used 45 vCPU-minutes."]}}